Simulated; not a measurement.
{"formula": "CuPO3F", "space_group": "P-1", "property": "effective masses", "method": {"name": "r²SCAN without spin–orbit coupling or phonons, as the bare bands' conductivity masses, averaged over each edge's carriers at 300 K", "program": "The DFT code and BoltzTraP2 26.3.1", "known_error": "We have no test on magnets or on bands as narrow as its electrons' and holes', whose masses depend strongly on the functional, and whose real carriers often hop as small polarons."}, "notes": ["A carrier's mass is the harmonic mean over directions.", "The distance to the next band is the least at one k-point, among the states within 0.1 eV of the edge.", "The moments are held in their order, which a real crystal may have lost at 300 K. Another order, even of nearly the same energy, can halve or double a heavy mass.", "Values are capped at 50 mₑ. A heavier mass is only rough, and the interpolation's noise can make it far too light.", "The remaining notes are on the crystal's structure and ground state.", "r²SCAN can choose the wrong magnetic order, or give one to a crystal that really has none."], "caution": "Some of these results are doubtful; see the notes after them.", "values": {"electron_mass_mₑ": 31, "electron_masses_by_direction_mₑ": {"at 5° from a": 22, "at 7° from the normal to the ab plane": 31, "at 13° from b": "over 50"}, "electron_density_of_states_mass_mₑ": 13, "effective_density_of_conduction_states_at_300_K_per_cm3": 1.1e+21, "distance_to_the_next_conduction_band_of_its_spin_eV": 0.01, "hole_mass_mₑ": 41, "hole_masses_by_direction_mₑ": {"at 3° from a": 17, "at 20° from b": "over 50", "at 5° from the normal to the ab plane": "over 50"}, "hole_density_of_states_mass_mₑ": 16, "effective_density_of_valence_states_at_300_K_per_cm3": 1.6e+21, "distance_to_the_next_valence_band_of_its_spin_eV": 0.0}, "structure": {"cell": {"a": 6.141, "b": 9.311, "c": 9.939, "alpha": 62.41, "beta": 73.97, "gamma": 73.97}, "sites": [["Cu", "2i", 0.0047, 0.391, 0.189], ["Cu", "2i", 0.2164, 0.9137, 0.7206], ["Cu", "2i", 0.4384, 0.8418, 0.9895], ["P", "2i", 0.0767, 0.2151, 0.948], ["P", "2i", 0.2729, 0.0269, 0.358], ["P", "2i", 0.45, 0.4601, 0.2367], ["O", "2i", 0.0729, 0.1432, 0.2734], ["O", "2i", 0.0709, 0.3808, 0.9391], ["O", "2i", 0.1366, 0.8606, 0.9453], ["O", "2i", 0.2621, 0.0383, 0.5045], ["O", "2i", 0.2969, 0.0967, 0.9942], ["O", "2i", 0.3076, 0.6428, 0.7604], ["O", "2i", 0.3152, 0.3988, 0.1729], ["O", "2i", 0.4359, 0.6431, 0.1722], ["O", "2i", 0.4956, 0.9501, 0.7511], ["F", "2i", 0.0635, 0.2327, 0.7877], ["F", "2i", 0.2387, 0.8536, 0.3931], ["F", "2i", 0.3401, 0.4104, 0.4103]], "relaxed_in": "r²SCAN", "starting_structure": "a calculated one from the Materials Cloud three-dimensional crystals database, as copied in the data set Massive Atomic Diversity"}, "ground_state": {"method": "r²SCAN", "program": "dft", "energy_above_hull_meV_per_atom": 0, "magnetic_order": "antiferromagnetic"}, "notes_on_the_results": {"notes": ["Electrons: 21.6 mₑ at 5° from a, 31.3 at 7° from the normal to the ab plane and 53 at 13° from b, with a harmonic mean of 30.9. Their density-of-states mass, with all bands and valleys, is 12.7 mₑ. At the edge's own wavevector, the next band of its spin lies 0.05 eV higher. Among the states within 0.1 eV of the edge, that vertical distance falls to about 0.01 eV.", "Holes: 17.4 mₑ at 3° from a, 75 at 20° from b and 580 at 5° from the normal to the ab plane, with a harmonic mean of 41.3. Their density-of-states mass, with all bands and valleys, is 16.3 mₑ. At the edge's own wavevector, the next band of its spin lies 0.02 eV lower. Among the states within 0.1 eV of the edge, that vertical distance falls to zero.", "The gap of these bands, 1.43 eV, is well under HSE06's, 3.93, but HSE06 can overstate the gaps of such compounds, so either may be the nearer.", "The magnetic cell is twice as large as the crystal's primitive cell. That folds the bands, so the next band can be the same one, brought from another wavevector.", "The remaining notes are on the crystal's structure and ground state.", "Without a U, the gap in r²SCAN of a compound with moments on an open d shell can be several times too narrow."]}, "run_times": {"this_property": ["r²SCAN single point with band energies, 8 runs (72 atoms, 48 k-points, spin-polarised): from 65 s (bands at 1 k-point) to 6.2 min (bands at 160 k-points) on 16 vCPUs (AMD EPYC), summing to 34 min.", "BoltzTraP2, band interpolation and Boltzmann transport (72 atoms, 32 bands, 190 irreducible k-points): 4 s on 4 vCPUs (AMD EPYC).", "Together these used 9.0 vCPU-hours."]}}